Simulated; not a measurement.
{"title": "Ordered monolayers of R–NH₂ (R = phenyl) on bare monoclinic WO₃(001)", "method": "Plane-wave PAW DFT in VASP 6.6.1, at 0 K with no vibrations. rev-vdW-DF2 relaxed the structures, and r²SCAN+rVV10, optB88-vdW and BEEF-vdW are single points on those. The three vdW-DFs use VASP's recommended PAW datasets at 500 eV, and r²SCAN+rVV10 harder ones at 600 eV. The single points have real-space projectors, a dipole correction and on a metal a finer mesh of k-points than the relaxations. Smearing is Gaussian, of 0.15 eV on a metal and otherwise 0.03, and energies are extrapolated to none. At each density, rigid molecules with extended chains were packed from random starts, the learned potential PET-MAD-S with D3 relaxed and varied the best of those, and DFT relaxed the lowest few. The free molecule is the lowest of up to four conformers, with its chain extended. A second search on the potential began from the lowest arrangements of the heads and their protons that it had found with ethyl tails.", "known_errors": "This kind of calculation missed our marks against measured monolayers, each of which was compared at its measured density, or else at the one with the lowest energy per molecule. For 33 layers the change of work function was off by 0.5 to 0.6 eV (69 to 87%, by the functional), mostly too negative, which is about as poor as guessing one value. Only 8 of those were measured from a clean face, and there rev-vdW-DF2 was off by 0.4 eV (56%). The tilts of 22 were off by 23° (109%), mostly too large. The thicknesses of 13 were off by 18%, and the densities of 18 by 19%, both mostly too small. The energies are unchecked. A second, harder search of 55 random layers found a packing over 0.1 eV lower for 3 of them, by up to 0.3 eV (16%). It moved their changes of work function, which depend strongly on the packing, by about 0.14 eV (12%) on average, and by up to 1.6 eV. Finer k-points moved 16 layers' energies by at most 0.02 eV (0.3% on average). The layer is a perfect crystal with at most three molecules in its cell, on a flat face. So small a cell can space the heads unevenly, which overstates a layer's crowding. A real layer has disordered chains, domains and pinholes, and may rebuild the face, as thiolates do on Cu, Ag and Au by binding adatoms. The search started from the stated form of the head, with acidic protons free to move, so another form may be lower. No barrier to forming the layer, or to its falling apart, was calculated. The energies leave out the entropy that a gas loses on binding, and any solvent, so they don't by themselves say which density forms. ", "face": {"name": "bare monoclinic WO₃(001)", "made": "The slab was cut from the bulk crystal, with 4 layers of octahedra, of which the lowest 2 are held. Half of the outer W keep their upright O. Its back is bare and relaxed. It keeps the lattice constants of r²SCAN+rVV10, and was relaxed again in each layer's own cell.", "caveat": "The crystal's relaxed lattice is up to 2.5% from the measured one (Acta Cryst. B 25, 1420), and the slab's W planes lie 3 to 4% further apart than in that relaxed crystal."}, "molecule": {"formula": "C₆H₇N", "smiles": "Nc1ccccc1", "R": "phenyl"}, "equation": "R–NH₂ → RNH₂*", "notation": "* marks what is on the face, and a negative energy is downhill from the clean face and the gas. A tilt is from the face's normal, and the thickness runs from the clean face's highest atom to each molecule's highest, both other than H, and is averaged over the cell's molecules. The change of work function is that of the vacuum level over the face, against that under the slab. It leaves out band bending.", "layers": [{"molecules_per_nm²": 3.69, "area_per_molecule_Å²": 27.1, "molecules_in_the_cell": 2, "k_points": "2×2", "energy_of_the_equation_per_molecule_eV": {"rev-vdW-DF2": -1.5, "r²SCAN+rVV10": -1.63, "optB88-vdW": -1.73, "BEEF-vdW": -0.97}, "energy_per_area_in_rev-vdW-DF2_eV_per_nm²": -5.5, "change_of_work_function_eV": {"rev-vdW-DF2": -1.7, "r²SCAN+rVV10": -1.69, "optB88-vdW": -1.71, "BEEF-vdW": -1.68}, "tilt_of_each_tail_degrees": [39, 39], "thickness_Å": 3.2, "each_molecule's_bonds_to_the_face_Å": ["N–W 2.42", "N–W 2.43"], "packings_relaxed_with_the_potential": 240, "DFT's_other_packings_above_it_eV_per_molecule": [0.0, 0.38]}, {"molecules_per_nm²": 1.84, "area_per_molecule_Å²": 54.2, "molecules_in_the_cell": 1, "k_points": "2×2", "energy_of_the_equation_per_molecule_eV": {"rev-vdW-DF2": -1.51, "r²SCAN+rVV10": -1.62, "optB88-vdW": -1.71, "BEEF-vdW": -1.04}, "energy_per_area_in_rev-vdW-DF2_eV_per_nm²": -2.8, "change_of_work_function_eV": {"rev-vdW-DF2": -1.06, "r²SCAN+rVV10": -1.05, "optB88-vdW": -1.07, "BEEF-vdW": -1.05}, "tilt_of_each_tail_degrees": [47], "thickness_Å": 2.8, "each_molecule's_bonds_to_the_face_Å": ["N–W 2.39"], "packings_relaxed_with_the_potential": 213, "DFT's_other_packings_above_it_eV_per_molecule": [0.0, 0.02]}], "between_the_densities": {"molecules_per_nm²_with_the_lowest_energy_per_molecule": {"rev-vdW-DF2": 1.84, "r²SCAN+rVV10": 3.69, "optB88-vdW": 3.69, "BEEF-vdW": 1.84}, "one_density_is_within_0.05_eV_of_the_lowest_in_every_method": true, "energy_of_each_added_molecule_eV": {"from 1.84 to 3.69 per nm²": {"rev-vdW-DF2": -1.5, "r²SCAN+rVV10": -1.6, "optB88-vdW": -1.8, "BEEF-vdW": -0.9}}, "note": "An added molecule's energy is a small difference between two layers, which magnifies their errors several times."}, "structure_of_one_layer": {"molecules_per_nm²": 3.69, "cell_Å": [[5.187, 5.208, 0.0], [-5.229, 5.208, 0.0], [0.0, 0.0, 42.0]], "atoms_Å": ["O -0.80 6.32 1.00 held", "O -1.10 1.44 1.01 held", "O 2.88 4.85 2.70 held", "O -2.56 7.49 2.78 held", "O -4.86 5.13 2.78 held", "W 4.05 6.33 2.66 held", "W -1.08 6.26 2.66 held", "O -2.29 4.81 2.75 held", "O 0.05 7.77 3.19 held", "W -3.74 3.76 3.41 held", "W 1.56 3.66 3.41 held", "O 0.37 5.11 3.17 held", "O 2.63 7.51 3.17 held", "O 0.11 2.53 3.24 held", "O 4.07 5.95 4.96 held", "O -1.42 6.23 4.98 held", "O 1.92 3.69 5.10 held", "O -3.69 4.07 5.10 held", "O 0.40 7.39 6.67 held", "O -2.21 2.54 6.73 held", "O 0.05 4.71 6.72 held", "W -1.01 6.20 6.66 held", "W -1.07 1.10 6.66 held", "O 0.46 2.13 6.73 held", "O 2.63 5.15 7.22 held", "W 1.60 3.62 7.29 held", "W -3.71 3.69 7.29 held", "O -0.02 9.96 7.22 held", "O -2.19 7.70 7.23 held", "O -2.53 5.11 7.28 held", "O -0.68 6.24 8.86 held", "O -0.98 1.37 8.87 held", "O 1.51 8.45 9.00", "O 1.19 3.58 9.01", "O 3.12 4.65 10.53", "O -2.56 7.25 10.61", "O -4.63 5.12 10.61", "W 4.23 6.14 10.59", "W -1.04 6.19 10.59", "O -2.03 4.60 10.63", "O 0.02 7.74 11.11", "W 1.60 8.75 11.16", "W 1.58 3.59 11.16", "O 0.55 5.15 11.13", "O 2.68 7.23 11.13", "O 0.09 2.48 11.21", "O 4.23 5.74 12.75", "O -1.34 6.12 12.76", "O 2.06 3.55 12.86", "O -3.55 3.94 12.88", "O 0.60 7.21 14.46", "O -1.97 2.46 14.49", "O 0.17 4.54 14.48", "W -0.87 6.06 14.48", "W 4.26 6.13 14.48", "O 0.67 1.93 14.55", "O 2.74 5.09 15.03", "W 1.76 3.46 15.04", "W 1.66 8.76 15.04", "O 0.10 9.81 15.08", "O -1.94 7.61 15.09", "O -2.39 5.04 15.12", "O 1.72 8.28 16.73", "O 1.32 3.45 16.73", "N -0.30 6.04 16.83", "C -1.18 5.63 17.91", "C -2.29 6.42 18.23", "C -3.09 6.07 19.31", "C -2.81 4.94 20.08", "C -1.71 4.15 19.75", "C -0.89 4.50 18.67", "H 0.01 7.01 16.98", "H 0.55 5.46 16.88", "H -2.50 7.32 17.65", "H -3.95 6.71 19.56", "H -3.45 4.68 20.93", "H -1.47 3.27 20.35", "H -0.00 3.91 18.44", "N 4.28 6.64 16.86", "C 3.88 5.76 17.93", "C 2.73 6.05 18.69", "C 2.39 5.23 19.77", "C 3.19 4.14 20.11", "C 4.32 3.85 19.35", "C 4.66 4.65 18.26", "H 3.68 7.49 16.90", "H 5.24 6.97 17.01", "H 2.14 6.93 18.45", "H 1.50 5.47 20.36", "H 2.93 3.50 20.96", "H 4.96 3.00 19.60", "H 5.57 4.44 17.69"]}, "run_times": ["rev-vdW-DF2 relaxation of a molecule in VASP, with the learned potential PET-MAD-S choosing the steps (14 atoms): 173 s on 32 vCPUs (AMD EPYC).", "single points of a molecule in VASP, in rev-vdW-DF2, optB88-vdW, BEEF-vdW (14 atoms): 214 s on 32 vCPUs (AMD EPYC).", "single points of a molecule in VASP, in r²SCAN+rVV10 (14 atoms): 139 s on 32 vCPUs (AMD EPYC).", "search over packings with the learned potential PET-MAD-S and D3, 6 runs (84 to 92 atoms): 439 to 1,258 s each on 32 vCPUs (AMD EPYC, Intel Xeon).", "rev-vdW-DF2 relaxation in VASP, with the learned potential PET-MAD-S choosing the steps, 9 runs (64 to 92 atoms): 776 to 9,164 s each on 32 vCPUs (AMD EPYC, Intel Xeon).", "single points in VASP, in rev-vdW-DF2, optB88-vdW, BEEF-vdW, 3 runs (64 to 92 atoms): 479 to 818 s each on 32 vCPUs (AMD EPYC, Intel Xeon).", "single points in VASP, in r²SCAN+rVV10, 3 runs (64 to 92 atoms): 677 to 1,629 s each on 32 vCPUs (AMD EPYC, Intel Xeon).", "single points in VASP, in rev-vdW-DF2, with spin, 2 runs (78 to 92 atoms): 390 to 416 s each on 32 vCPUs (AMD EPYC, Intel Xeon).", "search over packings with the learned potential PET-MAD-S and D3, 6 runs (74 to 78 atoms): 608 to 801 s each on 16 vCPUs (AMD EPYC, Intel Xeon)."]}